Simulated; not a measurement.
{"material": "amorphous La₀.₉Al₀.₁O₁.₅ on 3C-SiC", "family": "amorphous insulators on silicon, germanium and other cubic channels", "design": {"channel": "3C-SiC", "host": "La", "guest": "Al", "share": 0.1, "nitrogen": 0}, "what": "one periodic stack of partly crystallised La₀.₉Al₀.₁O₁.₅ and 3C-SiC(001), with two interfaces", "formula": "Al3La27C60O65Si70", "method": "A stack is periodic, with two abrupt interfaces on 3C-SiC(001), and has no native oxide, interlayer, hydrogen or fixed charge. Both of the channel's faces end in Si. The insulator has just enough extra anions to take the electrons of the faces' cut bonds. The insulator was melted and quenched between the faces by the learned potential PET-MAD, with every mass set to 25 u, under restraints that keep the channel whole, its back bonds free of anions, the anions apart and the film unpolarised. Then r²SCAN relaxed it for up to about eight steps at one k-point, with the channel's inner planes held, and lined up the two sides by the potentials at their atoms. The insulator's edges are medians over 6 cells of the glass alone, which PET-MAD quenched and r²SCAN relaxed. They are from PBE0 with 1/ε∞ of exact exchange, in one snapshot of PET-MAD's zero-point and 300 K vibrations. The channel's edges are HSE06's at r²SCAN's lattice, with the valence edge raised as spin–orbit coupling raises r²SCAN's. The code is our DFT code, but for the channel's lattice and spin–orbit shift and the glass's ε∞, which are VASP's.", "check_against_measurements": {"summary": "This method failed its check, against internal photoemission from one group on 12 channels and photoemission from seven groups on silicon. Between channels, a change in the insulator's conduction edge over the channel's valence edge was 0.68 eV off (root mean square), where 0.5 was allowed and predicting no change gives 0.70. A change of insulator was 0.69 eV off for electrons, against 0.64, and 0.87 for holes, against 0.92. Without silica, both were about twice as far off as predicting no change. Against internal photoemission, the conduction edges of insulators other than silica lay 0.5 eV too low on silicon, on average, and 0.5 eV too high on germanium. Barriers for holes were 0.7 eV too high on average, and Al₂O₃'s and HfO₂'s on silicon 0.9 to 2.3 eV too high. Nine of the alloy channels weren't compared, SiGe among them. The channel's gap, which the barrier for electrons subtracts, is unchecked, as are the density, the permittivity and the bonds.", "properties": {}}, "caveats": ["The potential feels no long-range field, and it sets where the ions near the interface end up, and so the interface's dipole. Melting eight pairs again in r²SCAN moved their mean barriers by up to 0.7 eV, and the standard errors leave that out.", "A stack has a gap if r²SCAN gives it over 0.3 eV at its one k-point. The others are averaged in, and the mean is unsound if they are the majority.", "By our own rule, a cell is partly crystallised if its cations' strongest Bragg peak is over half a perfect crystal's. Glassy ones have 0.15 to 0.4 of it, and some lie between.", "The hybrid's gaps of these glasses can miss those of real films by about 2 eV either way. Silica's is 9.9 eV against a measured 8.9 (Afanas'ev and Stesmans, 2000)."], "this_stack": {"electron_barrier_ev": 3.113, "hole_barrier_ev": -0.054, "r2scan_gap_at_one_k_point_ev": 1.804}, "mean_of_all_stacks": {"electron_barrier_ev": 2.943, "hole_barrier_ev": 0.115, "percent_with_a_gap": 100.0}, "partly_crystallised": true, "strongest_bragg_peak_of_the_cations": 0.705, "mean_atom_of_the_channel_faces": {"bonds_to_insulator_anions": 2.0, "bonds_to_insulator_cations": 0.0, "bonds_along_the_face": 0.0, "share_with_under_four_bonds": 0.0}, "largest_force_left_ev_angstrom": 0.126, "quench_ps": 14.1, "structure_from_learned_potential": {"lattice_angstrom": [[8.708, 4.354, 0.0], [-4.354, 8.708, 0.0], [0.0, 0.0, 30.7]], "sites_fractional": [["Si", 0.019, 0.0057, 0.4214], ["Si", 0.3036, 0.1017, 0.4246], ["Si", 0.1677, 0.3941, 0.4278], ["Si", 0.5258, 0.5093, 0.4292], ["Si", 0.3729, 0.795, 0.4312], ["Si", 0.7322, 0.9081, 0.431], ["Si", 0.5938, 0.1982, 0.4235], ["Si", 0.8792, 0.293, 0.4216], ["Si", 0.809, 0.6029, 0.4201], ["Si", 0.0877, 0.6955, 0.4194], ["C", 0.2481, 0.2548, 0.3926], ["C", 0.3507, 0.947, 0.3922], ["C", 0.4499, 0.6522, 0.3948], ["C", 0.5493, 0.3539, 0.3914], ["C", 0.6535, 0.0455, 0.3927], ["C", 0.7541, 0.7576, 0.3908], ["C", 0.8474, 0.4481, 0.3877], ["C", 0.9489, 0.1497, 0.3883], ["C", 0.052, 0.8511, 0.3874], ["C", 0.1438, 0.5429, 0.3893], ["Si", 0.1002, 0.2018, 0.3539], ["Si", 0.2035, 0.8998, 0.3535], ["Si", 0.3011, 0.5975, 0.3557], ["Si", 0.3985, 0.3039, 0.3554], ["Si", 0.5019, 0.9959, 0.3558], ["Si", 0.5989, 0.7041, 0.356], ["Si", 0.6965, 0.3999, 0.3532], ["Si", 0.7988, 0.0976, 0.3538], ["Si", 0.9002, 0.8025, 0.353], ["Si", 0.9978, 0.4971, 0.3525], ["C", 0.15, 0.05, 0.3191], ["C", 0.45, 0.15, 0.3191], ["C", 0.35, 0.45, 0.3191], ["C", 0.65, 0.55, 0.3191], ["C", 0.55, 0.85, 0.3191], ["C", 0.85, 0.95, 0.3191], ["C", 0.75, 0.25, 0.3191], ["C", 0.05, 0.35, 0.3191], ["C", 0.95, 0.65, 0.3191], ["C", 0.25, 0.75, 0.3191], ["Si", 0.0, 0.0, 0.2837], ["Si", 0.3, 0.1, 0.2837], ["Si", 0.2, 0.4, 0.2837], ["Si", 0.5, 0.5, 0.2837], ["Si", 0.4, 0.8, 0.2837], ["Si", 0.7, 0.9, 0.2837], ["Si", 0.6, 0.2, 0.2837], ["Si", 0.9, 0.3, 0.2837], ["Si", 0.8, 0.6, 0.2837], ["Si", 0.1, 0.7, 0.2837], ["C", 0.25, 0.25, 0.2482], ["C", 0.35, 0.95, 0.2482], ["C", 0.45, 0.65, 0.2482], ["C", 0.55, 0.35, 0.2482], ["C", 0.65, 0.05, 0.2482], ["C", 0.75, 0.75, 0.2482], ["C", 0.85, 0.45, 0.2482], ["C", 0.95, 0.15, 0.2482], ["C", 0.05, 0.85, 0.2482], ["C", 0.15, 0.55, 0.2482], ["Si", 0.1, 0.2, 0.2127], ["Si", 0.2, 0.9, 0.2127], ["Si", 0.3, 0.6, 0.2127], ["Si", 0.4, 0.3, 0.2127], ["Si", 0.5, 1.0, 0.2127], ["Si", 0.6, 0.7, 0.2127], ["Si", 0.7, 0.4, 0.2127], ["Si", 0.8, 0.1, 0.2127], ["Si", 0.9, 0.8, 0.2127], ["Si", 1.0, 0.5, 0.2127], ["C", 0.15, 0.05, 0.1773], ["C", 0.45, 0.15, 0.1773], ["C", 0.35, 0.45, 0.1773], ["C", 0.65, 0.55, 0.1773], ["C", 0.55, 0.85, 0.1773], ["C", 0.85, 0.95, 0.1773], ["C", 0.75, 0.25, 0.1773], ["C", 0.05, 0.35, 0.1773], ["C", 0.95, 0.65, 0.1773], ["C", 0.25, 0.75, 0.1773], ["Si", 0.0, 0.0, 0.1418], ["Si", 0.3, 0.1, 0.1418], ["Si", 0.2, 0.4, 0.1418], ["Si", 0.5, 0.5, 0.1418], ["Si", 0.4, 0.8, 0.1418], ["Si", 0.7, 0.9, 0.1418], ["Si", 0.6, 0.2, 0.1418], ["Si", 0.9, 0.3, 0.1418], ["Si", 0.8, 0.6, 0.1418], ["Si", 0.1, 0.7, 0.1418], ["C", 0.25, 0.25, 0.1064], ["C", 0.35, 0.95, 0.1064], ["C", 0.45, 0.65, 0.1064], ["C", 0.55, 0.35, 0.1064], ["C", 0.65, 0.05, 0.1064], ["C", 0.75, 0.75, 0.1064], ["C", 0.85, 0.45, 0.1064], ["C", 0.95, 0.15, 0.1064], ["C", 0.05, 0.85, 0.1064], ["C", 0.15, 0.55, 0.1064], ["Si", 0.1017, 0.2028, 0.0717], ["Si", 0.1976, 0.8995, 0.0726], ["Si", 0.2972, 0.5979, 0.069], ["Si", 0.4044, 0.3006, 0.0691], ["Si", 0.5026, 0.9976, 0.0729], ["Si", 0.6001, 0.695, 0.0721], ["Si", 0.6959, 0.3985, 0.0699], ["Si", 0.799, 0.0993, 0.0723], ["Si", 0.9014, 0.798, 0.0724], ["Si", 0.0041, 0.5011, 0.0697], ["C", 0.1497, 0.051, 0.038], ["C", 0.4581, 0.1422, 0.0353], ["C", 0.3546, 0.4495, 0.0295], ["C", 0.6469, 0.5495, 0.0332], ["C", 0.5499, 0.8457, 0.0383], ["C", 0.8512, 0.9481, 0.0379], ["C", 0.747, 0.2449, 0.0344], ["C", 0.0579, 0.3503, 0.0325], ["C", 0.9498, 0.6526, 0.0345], ["C", 0.2404, 0.7531, 0.0349], ["Si", 0.9963, 0.0139, 0.0044], ["Si", 0.3051, 0.0844, 0.0051], ["Si", 0.2173, 0.3714, 0.993], ["Si", 0.4963, 0.5306, 0.9925], ["Si", 0.3944, 0.8098, 0.0054], ["Si", 0.7064, 0.8777, 0.0058], ["Si", 0.6098, 0.1657, 0.9973], ["Si", 0.8993, 0.3007, 0.0033], ["Si", 0.802, 0.5942, 0.0009], ["Si", 0.0839, 0.7271, 0.9969], ["La", 0.4946, 0.2334, 0.7204], ["O", 0.6647, 0.0095, 0.9762], ["La", 0.011, 0.4271, 0.8985], ["O", 0.0656, 0.587, 0.5342], ["O", 0.9483, 0.6508, 0.4482], ["O", 0.6978, 0.3688, 0.7315], ["La", 0.8656, 0.2597, 0.684], ["O", 0.6367, 0.8489, 0.7391], ["O", 0.0959, 0.6445, 0.9529], ["O", 0.9445, 0.3976, 0.819], ["O", 0.2111, 0.4931, 0.6356], ["O", 0.2069, 0.4412, 0.4763], ["O", 0.8963, 0.5012, 0.6737], ["O", 0.8544, 0.4455, 0.9753], ["O", 0.863, 0.5914, 0.8826], ["La", 0.2786, 0.2745, 0.6088], ["O", 0.894, 0.0255, 0.7066], ["O", 0.0821, 0.8612, 0.8536], ["O", 0.0094, 0.0937, 0.6255], ["O", 0.4266, 0.8173, 0.4798], ["La", 0.8031, 0.9018, 0.6453], ["O", 0.5404, 0.4805, 0.9454], ["O", 0.3042, 0.0746, 0.6531], ["O", 0.1577, 0.0538, 0.4492], ["O", 0.7471, 0.6112, 0.5579], ["La", 0.1704, 0.8971, 0.6075], ["O", 0.7006, 0.905, 0.8512], ["Al", 0.6009, 0.2155, 0.6192], ["O", 0.1609, 0.5501, 0.7686], ["O", 0.2645, 0.2135, 0.9753], ["Al", 0.0535, 0.4147, 0.5119], ["O", 0.2161, 0.4265, 0.9439], ["O", 0.3892, 0.3454, 0.7771], ["O", 0.6286, 0.7406, 0.6523], ["O", 0.9746, 0.7522, 0.6156], ["O", 0.8887, 0.9594, 0.451], ["La", 0.2341, 0.7444, 0.8948], ["O", 0.437, 0.4802, 0.5667], ["La", 0.4672, 0.0103, 0.8181], ["O", 0.5233, 0.4727, 0.8515], ["O", 0.3786, 0.7893, 0.579], ["O", 0.4508, 0.1482, 0.4509], ["O", 0.4353, 0.6841, 0.9738], ["O", 0.4486, 0.621, 0.7161], ["O", 0.6438, 0.129, 0.7758], ["O", 0.1189, 0.302, 0.5529], ["O", 0.1744, 0.5508, 0.8596], ["O", 0.0889, 0.2705, 0.7161], ["La", 0.9307, 0.5195, 0.5989], ["O", 0.76, 0.2955, 0.605], ["O", 0.5906, 0.2272, 0.9502], ["La", 0.3913, 0.5814, 0.79], ["O", 0.6361, 0.092, 0.6604], ["O", 0.4933, 0.3381, 0.6475], ["La", 0.1068, 0.6035, 0.6976], ["O", 0.7518, 0.7411, 0.9753], ["La", 0.7026, 0.3494, 0.8092], ["La", 0.1368, 0.0302, 0.7132], ["O", 0.0484, 0.066, 0.788], ["La", 0.5351, 0.9402, 0.5419], ["O", 0.7147, 0.6006, 0.7994], ["La", 0.7589, 0.0707, 0.8992], ["La", 0.8904, 0.7854, 0.5264], ["Al", 0.0911, 0.0419, 0.8444], ["O", 0.6812, 0.5557, 0.4503], ["La", 0.9745, 0.643, 0.812], ["O", 0.0412, 0.8827, 0.9751], ["O", 0.2584, 0.1209, 0.8495], ["La", 0.4482, 0.5815, 0.6345], ["O", 0.7568, 0.9499, 0.5687], ["O", 0.0544, 0.9409, 0.5422], ["O", 0.4196, 0.7727, 0.8455], ["O", 0.592, 0.1858, 0.8624], ["O", 0.3495, 0.9467, 0.9762], ["La", 0.3099, 0.6235, 0.5229], ["La", 0.7141, 0.6176, 0.7212], ["La", 0.8104, 0.9544, 0.7737], ["O", 0.6772, 0.8734, 0.4785], ["La", 0.6443, 0.6692, 0.8731], ["La", 0.6434, 0.4214, 0.5306], ["La", 0.9266, 0.1442, 0.5581], ["O", 0.738, 0.2479, 0.4502], ["O", 0.2178, 0.7372, 0.4491], ["O", 0.4605, 0.4778, 0.4754], ["O", 0.8793, 0.3718, 0.5233], ["O", 0.965, 0.1422, 0.8737], ["O", 0.9435, 0.1549, 0.9761], ["La", 0.4278, 0.3204, 0.8993], ["O", 0.9288, 0.7313, 0.7415], ["O", 0.0151, 0.335, 0.4499], ["La", 0.1457, 0.3045, 0.7884], ["O", 0.2188, 0.8108, 0.6805], ["La", 0.4595, 0.8827, 0.6922], ["O", 0.3676, 0.0264, 0.7481], ["O", 0.5093, 0.1635, 0.5721]]}, "structure_after_r2scan": {"lattice_angstrom": [[8.708, 4.354, 0.0], [-4.354, 8.708, 0.0], [0.0, 0.0, 30.7]], "sites_fractional": [["Si", 0.0192, 0.0062, 0.421], ["Si", 0.3044, 0.1025, 0.4241], ["Si", 0.1669, 0.3984, 0.4292], ["Si", 0.5225, 0.511, 0.4297], ["Si", 0.3749, 0.8003, 0.4301], ["Si", 0.7315, 0.9097, 0.4309], ["Si", 0.5953, 0.1989, 0.4234], ["Si", 0.8814, 0.293, 0.4217], ["Si", 0.8087, 0.6034, 0.4209], ["Si", 0.0882, 0.6966, 0.4196], ["C", 0.2489, 0.2576, 0.393], ["C", 0.3508, 0.9494, 0.3909], ["C", 0.4498, 0.654, 0.3943], ["C", 0.5493, 0.3549, 0.3915], ["C", 0.6534, 0.0464, 0.392], ["C", 0.754, 0.7577, 0.3908], ["C", 0.8479, 0.4487, 0.388], ["C", 0.9491, 0.1498, 0.3878], ["C", 0.0521, 0.8516, 0.3869], ["C", 0.1437, 0.5441, 0.3891], ["Si", 0.1007, 0.2029, 0.3545], ["Si", 0.2033, 0.9, 0.3536], ["Si", 0.3009, 0.5982, 0.3561], ["Si", 0.3989, 0.3046, 0.3559], ["Si", 0.5023, 0.9969, 0.3557], ["Si", 0.5993, 0.7042, 0.3564], ["Si", 0.6969, 0.4005, 0.3539], ["Si", 0.7993, 0.0978, 0.354], ["Si", 0.9001, 0.8028, 0.3534], ["Si", 0.9981, 0.4973, 0.353], ["C", 0.15, 0.05, 0.3191], ["C", 0.45, 0.15, 0.3191], ["C", 0.35, 0.45, 0.3191], ["C", 0.65, 0.55, 0.3191], ["C", 0.55, 0.85, 0.3191], ["C", 0.85, 0.95, 0.3191], ["C", 0.75, 0.25, 0.3191], ["C", 0.05, 0.35, 0.3191], ["C", 0.95, 0.65, 0.3191], ["C", 0.25, 0.75, 0.3191], ["Si", 0.0, 0.0, 0.2837], ["Si", 0.3, 0.1, 0.2837], ["Si", 0.2, 0.4, 0.2837], ["Si", 0.5, 0.5, 0.2837], ["Si", 0.4, 0.8, 0.2837], ["Si", 0.7, 0.9, 0.2837], ["Si", 0.6, 0.2, 0.2837], ["Si", 0.9, 0.3, 0.2837], ["Si", 0.8, 0.6, 0.2837], ["Si", 0.1, 0.7, 0.2837], ["C", 0.25, 0.25, 0.2482], ["C", 0.35, 0.95, 0.2482], ["C", 0.45, 0.65, 0.2482], ["C", 0.55, 0.35, 0.2482], ["C", 0.65, 0.05, 0.2482], ["C", 0.75, 0.75, 0.2482], ["C", 0.85, 0.45, 0.2482], ["C", 0.95, 0.15, 0.2482], ["C", 0.05, 0.85, 0.2482], ["C", 0.15, 0.55, 0.2482], ["Si", 0.1, 0.2, 0.2127], ["Si", 0.2, 0.9, 0.2127], ["Si", 0.3, 0.6, 0.2127], ["Si", 0.4, 0.3, 0.2127], ["Si", 0.5, 1.0, 0.2127], ["Si", 0.6, 0.7, 0.2127], ["Si", 0.7, 0.4, 0.2127], ["Si", 0.8, 0.1, 0.2127], ["Si", 0.9, 0.8, 0.2127], ["Si", 1.0, 0.5, 0.2127], ["C", 0.15, 0.05, 0.1773], ["C", 0.45, 0.15, 0.1773], ["C", 0.35, 0.45, 0.1773], ["C", 0.65, 0.55, 0.1773], ["C", 0.55, 0.85, 0.1773], ["C", 0.85, 0.95, 0.1773], ["C", 0.75, 0.25, 0.1773], ["C", 0.05, 0.35, 0.1773], ["C", 0.95, 0.65, 0.1773], ["C", 0.25, 0.75, 0.1773], ["Si", 0.0, 0.0, 0.1418], ["Si", 0.3, 0.1, 0.1418], ["Si", 0.2, 0.4, 0.1418], ["Si", 0.5, 0.5, 0.1418], ["Si", 0.4, 0.8, 0.1418], ["Si", 0.7, 0.9, 0.1418], ["Si", 0.6, 0.2, 0.1418], ["Si", 0.9, 0.3, 0.1418], ["Si", 0.8, 0.6, 0.1418], ["Si", 0.1, 0.7, 0.1418], ["C", 0.25, 0.25, 0.1064], ["C", 0.35, 0.95, 0.1064], ["C", 0.45, 0.65, 0.1064], ["C", 0.55, 0.35, 0.1064], ["C", 0.65, 0.05, 0.1064], ["C", 0.75, 0.75, 0.1064], ["C", 0.85, 0.45, 0.1064], ["C", 0.95, 0.15, 0.1064], ["C", 0.05, 0.85, 0.1064], ["C", 0.15, 0.55, 0.1064], ["Si", 0.1016, 0.2035, 0.0713], ["Si", 0.1973, 0.8998, 0.0723], ["Si", 0.2976, 0.5978, 0.0686], ["Si", 0.4037, 0.3008, 0.0688], ["Si", 0.5023, 0.9982, 0.0726], ["Si", 0.6001, 0.6964, 0.0718], ["Si", 0.6958, 0.3993, 0.0695], ["Si", 0.798, 0.1005, 0.0715], ["Si", 0.9014, 0.7987, 0.0719], ["Si", 0.0038, 0.5016, 0.0693], ["C", 0.1492, 0.0511, 0.0383], ["C", 0.4557, 0.1421, 0.036], ["C", 0.3545, 0.4495, 0.0299], ["C", 0.6477, 0.5512, 0.0341], ["C", 0.5502, 0.8475, 0.0383], ["C", 0.8507, 0.9491, 0.038], ["C", 0.7446, 0.2467, 0.0337], ["C", 0.0569, 0.3511, 0.0328], ["C", 0.9501, 0.6534, 0.0343], ["C", 0.2413, 0.7537, 0.0355], ["Si", 0.9959, 0.0148, 0.0045], ["Si", 0.3037, 0.0858, 0.0048], ["Si", 0.2166, 0.3728, 0.9929], ["Si", 0.499, 0.5302, 0.9931], ["Si", 0.3949, 0.8094, 0.0054], ["Si", 0.7059, 0.8819, 0.0052], ["Si", 0.6024, 0.1681, 0.9965], ["Si", 0.8991, 0.302, 0.0029], ["Si", 0.8005, 0.5962, 0.0007], ["Si", 0.086, 0.7282, 0.9967], ["La", 0.4877, 0.2974, 0.721], ["O", 0.6652, 0.0145, 0.976], ["La", 0.0141, 0.4636, 0.8976], ["O", 0.0644, 0.6243, 0.5335], ["O", 0.9487, 0.6524, 0.448], ["O", 0.691, 0.4323, 0.7337], ["La", 0.8532, 0.3167, 0.6888], ["O", 0.5844, 0.898, 0.7566], ["O", 0.1033, 0.6523, 0.9521], ["O", 0.9457, 0.4506, 0.8172], ["O", 0.2216, 0.5494, 0.6356], ["O", 0.1966, 0.461, 0.4768], ["O", 0.8943, 0.5573, 0.6756], ["O", 0.8551, 0.4477, 0.9755], ["O", 0.8612, 0.6315, 0.8845], ["La", 0.2887, 0.3284, 0.6075], ["O", 0.8848, 0.0815, 0.708], ["O", 0.0794, 0.9266, 0.8573], ["O", 0.0048, 0.1157, 0.6264], ["O", 0.4256, 0.834, 0.4782], ["La", 0.8105, 0.952, 0.6452], ["O", 0.553, 0.4802, 0.9476], ["O", 0.3011, 0.1262, 0.6486], ["O", 0.1592, 0.0531, 0.448], ["O", 0.7423, 0.6389, 0.5614], ["La", 0.1719, 0.9391, 0.6056], ["O", 0.706, 0.9467, 0.8515], ["Al", 0.6063, 0.2565, 0.62], ["O", 0.1604, 0.6128, 0.7695], ["O", 0.2599, 0.2146, 0.976], ["Al", 0.0486, 0.4511, 0.5138], ["O", 0.2144, 0.4298, 0.9444], ["O", 0.3885, 0.4072, 0.7783], ["O", 0.63, 0.8027, 0.6595], ["O", 0.9711, 0.7949, 0.6104], ["O", 0.8886, 0.9597, 0.4499], ["La", 0.2256, 0.7967, 0.8959], ["O", 0.4331, 0.5162, 0.5671], ["La", 0.4752, 0.0471, 0.813], ["O", 0.5185, 0.5215, 0.8534], ["O", 0.3856, 0.8296, 0.5765], ["O", 0.452, 0.1481, 0.4505], ["O", 0.4365, 0.6829, 0.9746], ["O", 0.4332, 0.6658, 0.7128], ["O", 0.647, 0.1841, 0.7726], ["O", 0.109, 0.3485, 0.5577], ["O", 0.1731, 0.6019, 0.8604], ["O", 0.0845, 0.329, 0.7141], ["La", 0.9311, 0.5567, 0.6012], ["O", 0.7691, 0.3349, 0.6078], ["O", 0.5644, 0.2239, 0.95], ["La", 0.3914, 0.6414, 0.7904], ["O", 0.63, 0.1335, 0.6612], ["O", 0.5054, 0.3872, 0.6465], ["La", 0.1143, 0.6531, 0.6976], ["O", 0.75, 0.7436, 0.976], ["La", 0.7023, 0.399, 0.8112], ["La", 0.13, 0.0892, 0.7097], ["O", 0.0379, 0.1238, 0.7897], ["La", 0.5349, 0.9796, 0.5394], ["O", 0.7144, 0.6494, 0.8024], ["La", 0.7506, 0.111, 0.8996], ["La", 0.8895, 0.818, 0.5294], ["Al", 0.0821, 0.107, 0.8464], ["O", 0.678, 0.5579, 0.45], ["La", 0.9702, 0.6929, 0.8136], ["O", 0.0426, 0.8843, 0.9755], ["O", 0.2415, 0.2004, 0.8516], ["La", 0.458, 0.6337, 0.6347], ["O", 0.7525, 0.9895, 0.5671], ["O", 0.05, 0.9856, 0.5406], ["O", 0.4141, 0.8257, 0.8495], ["O", 0.5881, 0.2248, 0.8601], ["O", 0.3481, 0.9465, 0.9764], ["La", 0.3085, 0.6515, 0.5234], ["La", 0.7093, 0.6739, 0.7246], ["La", 0.8116, 0.0072, 0.7751], ["O", 0.6754, 0.8837, 0.4787], ["La", 0.6434, 0.7127, 0.875], ["La", 0.6406, 0.4477, 0.5329], ["La", 0.9243, 0.1822, 0.5594], ["O", 0.7397, 0.2462, 0.4497], ["O", 0.2206, 0.7416, 0.4475], ["O", 0.4532, 0.4837, 0.4753], ["O", 0.8751, 0.4038, 0.519], ["O", 0.9511, 0.2025, 0.8759], ["O", 0.9433, 0.1553, 0.9767], ["La", 0.4175, 0.3514, 0.8952], ["O", 0.9129, 0.794, 0.7432], ["O", 0.019, 0.3299, 0.449], ["La", 0.148, 0.3582, 0.7873], ["O", 0.21, 0.8683, 0.6804], ["La", 0.4549, 0.9389, 0.6946], ["O", 0.3548, 0.0984, 0.7466], ["O", 0.5269, 0.2143, 0.5694]]}, "definitions": "The barrier for holes is the channel's valence edge less the insulator's, and that for electrons is the insulator's conduction edge less the channel's. By our own rule, the glass's valence edge passes over one filled level for every 20 anions, which in oxides usually puts it 0.2 to 0.7 eV under the highest, and with nitrogen can put it further. Its conduction edge passes over up to as many empty levels that are spread over fewer than ten atoms.", "run_times": ["r²SCAN and HSE06 on the channel's crystal in our DFT code (8 atoms): 9 s on 16 vCPUs (AMD EPYC).", "melt, quench and vibrations of the glass with PET-MAD, 6 runs (95 atoms): 807 to 944 s each on 4 vCPUs (Intel Xeon).", "r²SCAN relaxation of the glass in our DFT code, 6 runs (95 atoms): 131 to 1,472 s each on 16 vCPUs (AMD EPYC, Intel Xeon).", "levels of the glass in our DFT code, once with HSE06 and twice with dielectric-dependent PBE0, 6 runs (95 atoms): 270 to 1,296 s each on 16 vCPUs (AMD EPYC, Intel Xeon).", "melt and quench of the insulator on the channel with PET-MAD, 10 runs (225 atoms): 466 to 1,820 s each on 16 vCPUs (AMD EPYC, Intel Xeon).", "r²SCAN relaxation of the stack in our DFT code, 10 runs (225 atoms): 111 to 300 s each on 16 vCPUs (AMD EPYC, Intel Xeon)."]}